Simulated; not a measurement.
{"formula": "SrEu2NpO6", "space_group": "C2/m", "property": "Bader charges", "method": {"name": "r²SCAN+U (U = 1 eV on Np), with Bader's analysis of the density", "program": "our DFT code", "known_error": "In our tests on over 100 crystals, our DFT code's and VASP's mean charges of an element differed by 0.01 e in the median, and by about 0.3 e at most, in perchlorates, where our DFT code's match a calculation with all the electrons."}, "notes": ["A Bader charge is not an oxidation state: in a salt it's usually smaller, and in an alloy it also counts how the atoms share the space.", "Our own script averages the atoms' charges, and gives any maximum of the density on a bond between two like atoms of a non-metal or metalloid to those atoms.", "The values leave out spin–orbit coupling.", "The remaining notes are on the crystal's structure and ground state.", "One compound that might be among its lowest competing phases, Eu₄Np₃O₁₂ (structure by analogy, space group P1, with 19 atoms in its primitive cell), went uncalculated, so the energy above the hull may be too low.", "r²SCAN can make the volume of a compound of divalent Eu 5% too small. It also binds trivalent Eu too weakly, by about 0.6 eV for each Eu atom beyond its usual error, in our test against measurement.", "The ground state's moments on neptunium are the spins alone, without the orbital moments that spin–orbit coupling brings. The real moments on neptunium, and their order, may be quite different, or they may vanish.", "r²SCAN+U can choose the wrong magnetic order, or give one to a crystal that really has none."], "caution": "Some of these results are doubtful; see the notes after them.", "values": {"mean_charges_e": null}, "structure": {"cell": {"a": 10.676, "b": 6.049, "c": 5.984, "beta": 123.19}, "sites": [["Sr", "2a", 0, 0, 0], ["Eu", "4i", 0.2499, 0, 0.7067], ["Np", "2d", 0, 0.5, 0.5], ["O", "4i", 0.2849, 0, 0.1336], ["O", "8j", 0.0905, 0.2607, 0.3589]], "relaxed_in": "r²SCAN+U (U = 1 eV on Np)", "starting_structure": "a calculated one from the Open Quantum Materials Database"}, "ground_state": {"method": "r²SCAN+U", "program": "our DFT code", "energy_above_hull_meV_per_atom": 96, "magnetic_order": "antiferromagnetic"}, "notes_on_the_results": {"notes": ["A run for this analysis departs from the ground state's: a moment differs by 12.66 μB. So one of the two isn't converged, or they are in different states. For that reason its figures, which follow, don't count as the crystal's values.", "Bader charges, in e, as each element's mean: Sr +1.59, Eu +1.85, Np +2.64 and O −1.32.", "The atoms' regions have mean volumes, in Å³, of: Sr 16.6, Eu 18.4, Np 15.1 and O 15.5.", "The remaining notes are on the crystal's structure and ground state.", "Its Eu has a moment of about 6 μB, which marks it as trivalent, or nearly so. The real trivalent ion has no moment in its ground state, since its orbital moment, which is left out here, cancels its spin. r²SCAN+U also puts its one empty majority-spin 4f level at or just above the Fermi level, which closes any real gap or makes it far too narrow.", "In its magnetic order, a distortion shifts atoms by up to 0.02 Å, which is averaged out in the structure that is given.", "r²SCAN puts europium's filled 4f states too high, which often closes a gap. In that functional the crystal's electrons nearly fill whole bands, so the real one may well be a semiconductor."]}, "run_times": {"this_property": ["Our DFT code, r²SCAN+U single point with Bader charges, with its SCF unconverged (20 atoms, 288 k-points, spin-polarised): 11 min on 16 vCPUs (Intel Xeon).", "Our DFT code, r²SCAN+U single point with Bader charges (20 atoms, 288 k-points, spin-polarised): 29 min on 32 vCPUs (Intel Xeon).", "Together these used 18 vCPU-hours."]}}